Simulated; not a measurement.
{"material": "I4₁/amd TiO₂(112) on Im-3m Ta(100)", "what": "A dielectric film's permittivity, and the inverse capacitance of its ideal interface, calculated in r²SCAN+rVV10", "check_against_measurements": "The interface capacitance from this method failed its check against measurements, so it is only an ideal, abrupt interface's and shouldn't be taken for a real device's. On six measured capacitors it did worse than guessing, being about 60 m²/F too low for two of amorphous Al₂O₃, for which sapphire stood in, and from 7 too low to 9 too high for the others. The permittivities were far better than guessing, but also missed the bars that were set beforehand: the static one through a few crystals with soft modes, and the electronic one narrowly.", "cell": {"method": "Both lattices are from r²SCAN+rVV10 in VASP, and the electrode is strained to fit the film. This is the pair's smallest fit, whose faces needn't be those that would grow. The learned potential PET-MAD, with D3's dispersion, relaxed 32 placings and chose the endings and how the two lie. r²SCAN+rVV10 in our DFT code then relaxed the stack to 0.01 eV/Å, within any symmetry that it nearly had, and with the electrode's last 3 Å held where that potential left it. The DFT runs have no spin. It wasn't searched for unstable modes, and nothing tests whether the two would react.", "film": {"bulk_lattice_lengths_A": [3.785, 3.785, 9.516], "atoms": 120, "thickness_between_outer_atoms_A": 22.9, "plane_at_the_interface_before_relaxing": "4 O"}, "electrode": {"bulk_lattice_lengths_A": [3.294, 3.294, 3.294], "atoms": 30, "thickness_between_outer_atoms_A": 7.8, "plane_at_the_interface_before_relaxing": "5 Ta", "strain_in_the_plane": "+4.8% and +2.8%"}, "shortest_distance_across": "1.94 Å, from the electrode's Ta to the film's O"}, "with_frozen_ions": {"method": "r²SCAN+rVV10, with electrons and then holes drawn in by a charged sheet over the film. The ions are frozen.", "program": "our DFT code", "no_value": "The gate changed the filling of the film's own levels by more than our limit, which is 2% of the added carriers, with both electrons and holes. That says nothing of a real stack's leakage, since this functional's gaps are too narrow and the levels may belong to the film's cut faces."}, "bulk_crystal": {"method": "The dielectric response of the film's bulk crystal in r²SCAN+rVV10, along the film's normal, at 0 K and in a fixed cell", "program": "our DFT code", "known_error": "Against measurements, the electronic value was 5% too high on average (41 crystals). The static one was a median of 5% off (43), but up to 60% too high where a mode is soft, and over three times too high in rutile.", "pressure_at_this_lattice_GPa": -1.0, "static_permittivity": 50.9, "electronic_permittivity": 6.07}, "structure": {"about": "As relaxed above. The first 120 atoms are the film's.", "cell_in_the_plane_A": [[5.353, 5.459], [-5.353, 5.459]], "symbols": "O O Ti Ti O O O O Ti Ti O O O O Ti Ti O O O O Ti Ti O O O O Ti Ti O O O O Ti Ti O O O O Ti Ti O O O O Ti Ti O O O O Ti Ti O O O O Ti Ti O O O O Ti Ti O O O O Ti Ti O O O O Ti Ti O O O O Ti Ti O O O O Ti Ti O O O O Ti Ti O O O O Ti Ti O O O O Ti Ti O O O O Ti Ti O O O O Ti Ti O O Ta Ta Ta Ta Ta Ta Ta Ta Ta Ta Ta Ta Ta Ta Ta Ta Ta Ta Ta Ta Ta Ta Ta Ta Ta Ta Ta Ta Ta Ta", "positions_A": "-1.24 7.67 38.00; -0.08 10.40 38.00; -1.12 9.19 37.02; -0.19 6.46 37.02; 0.05 8.35 35.99; 3.99 5.62 35.99; -3.98 6.26 35.79; 2.67 3.53 35.79; 1.44 2.47 34.74; 2.60 5.20 34.74; -2.65 6.93 33.77; 1.34 4.20 33.77; 4.00 4.85 33.38; 0.04 7.58 33.38; -1.28 6.56 32.43; -0.03 9.29 32.43; 0.02 11.03 31.45; -1.33 8.30 31.45; 1.35 3.53 31.07; -2.66 6.26 31.07; 1.37 5.25 30.11; -2.69 7.98 30.11; 2.69 4.25 29.13; 1.35 1.52 29.13; -1.33 7.67 28.75; 0.02 10.40 28.75; -1.31 9.39 27.79; 0.00 6.66 27.79; 0.02 8.39 26.81; -1.33 5.66 26.81; -4.00 6.35 26.42; 2.69 3.62 26.42; 1.37 2.62 25.48; 2.68 5.36 25.47; -2.66 7.08 24.48; 1.35 4.35 24.48; 4.03 5.03 24.10; 0.01 7.76 24.09; -1.32 6.77 23.14; -0.01 9.49 23.15; 0.02 5.76 22.16; -1.33 8.48 22.13; 1.35 3.71 21.76; -2.69 6.46 21.77; 1.39 5.45 20.86; -2.68 8.16 20.81; 2.67 4.43 19.77; 1.35 1.66 19.77; -1.36 7.84 19.41; 0.02 10.51 19.39; 4.01 4.13 18.46; 0.01 6.87 18.55; -0.07 8.54 17.40; -1.20 5.79 17.48; -4.12 6.46 17.00; 2.71 3.71 16.95; 1.36 2.75 16.10; 2.52 5.45 16.12; -2.49 7.13 15.15; 0.83 4.60 15.53; -1.24 2.21 38.00; -0.08 4.94 38.00; -1.12 3.73 37.02; -0.19 1.00 37.02; 0.05 2.89 35.99; -1.36 5.62 35.99; 1.37 6.26 35.79; -2.68 3.53 35.79; 1.44 7.93 34.74; -2.75 5.20 34.74; 2.70 6.93 33.77; 1.34 9.66 33.77; -1.35 4.85 33.38; 0.04 2.12 33.38; 4.07 6.56 32.43; -0.03 3.84 32.43; 0.02 5.57 31.45; -1.33 2.84 31.45; 1.35 8.99 31.07; 2.70 6.26 31.07; -3.98 5.25 30.11; 2.67 7.98 30.11; -2.66 4.25 29.13; 1.35 6.98 29.13; -1.33 2.21 28.75; 0.02 4.94 28.75; -1.31 3.93 27.79; 0.00 1.21 27.79; 0.02 2.93 26.81; 4.03 5.66 26.81; 1.35 6.35 26.42; -2.66 3.62 26.42; 1.36 8.08 25.46; -2.67 5.35 25.47; 2.69 7.08 24.48; -4.01 4.35 24.48; -1.33 5.03 24.09; 0.03 2.30 24.10; 4.06 6.76 23.16; 0.01 4.04 23.16; 0.01 0.29 22.14; -1.32 3.03 22.18; 1.34 9.17 21.78; 2.71 6.43 21.78; -3.99 5.44 20.81; 2.67 8.20 20.87; -2.59 4.45 19.92; 1.34 7.20 19.87; -1.32 2.34 19.47; 0.06 5.12 19.48; -1.22 4.09 18.58; -0.07 1.35 18.49; -0.04 3.02 17.47; 3.99 5.78 17.41; 1.42 6.54 17.23; -2.70 3.83 17.38; 1.48 8.23 16.43; -2.69 5.51 16.40; 2.84 7.26 15.20; -3.55 4.33 15.06; 0.28 9.97 6.00; -0.79 1.24 7.34; 0.28 9.97 8.95; -0.77 1.22 10.61; 0.24 10.07 12.11; -1.11 1.38 13.74; -1.86 3.42 6.00; -2.93 5.60 7.34; -1.86 3.42 8.95; -2.94 5.64 10.55; -1.82 3.43 12.06; -2.75 5.60 13.61; -0.79 6.69 6.00; -1.86 8.88 7.34; -0.79 6.70 8.95; -1.85 8.87 10.59; -0.67 6.72 12.08; -1.76 8.52 13.76; 2.42 5.60 6.00; 1.35 7.79 7.34; 2.43 5.60 8.95; 1.36 7.82 10.55; 2.44 5.55 12.18; 1.53 8.12 13.68; 1.35 2.33 6.00; 0.28 4.51 7.34; 1.35 2.33 8.95; 0.34 4.50 10.58; 1.34 2.34 12.20; 0.25 4.51 13.68"}, "run_times": ["structure search with the learned potential PET-MAD and D3 (150 atoms): 281 s on 16 vCPUs (Intel Xeon).", "r²SCAN+rVV10 relaxation of the stack in our DFT code (150 atoms): 626 s on 32 vCPUs (AMD EPYC).", "r²SCAN+rVV10 gating of the stack with frozen ions in our DFT code, 2 runs (150 atoms): 665 to 687 s each on 32 vCPUs (AMD EPYC).", "r²SCAN+rVV10 dielectric response of the bulk crystal in our DFT code (6 atoms): 31 s on 16 vCPUs (AMD EPYC)."]}